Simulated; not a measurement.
{"material": "amorphous SiO₂/largely crystalline HfO₂ with an oxide layer of 75% Y and 25% La", "family": "dipole layers between amorphous silica and largely crystalline hafnia", "design": {"dopant": "Y", "codopant": "La", "share": 25}, "added_cations_1e14_per_cm2": {"La": 1.81, "Y": 5.44}, "method": "Learned potentials made this structure. NEP89 quenched the two films, and PET-MAD relaxed them, and then, with every mass set to 25 u, melted the middle of the stack at 5000 K, held it at 3200 K for 4.5 ps, cooled it to 1400 K in 9 ps and then to 100 K, and relaxed it. r²SCAN at 500 eV (PAW, Γ point, dipole correction) then relaxed it for up to 12 steps, towards 0.12 eV/Å. Atoms tagged 0 stayed where the potentials put them, and those tagged 2 moved as one body. The undoped stacks' and crystalline oxides' values were calculated beforehand in the DFT code, with the same PAW files. A threshold shift is the vacuum step of a blank, which is the same stack with a layer of HfO₂, less this stack's.", "check_against_measurements": "This method missed its check: for six elements, differences between mean shifts were 0.32 V off, where 0.25 was allowed and predicting no change gives 0.44. That supports a large change's direction, and not its size. The other quantities are unchecked. Measured with Y alone, in other stacks: −0.14 V for 0.1 nm of its oxide, and −0.22 V for 0.7 nm (Zheng et al., IEEE Transactions on Electron Devices, 2022).", "limits": "There is no silicon channel, gate metal or fixed charge, and the layer was put at the interface by hand. The potentials have no explicit long-range electrostatics. PET-MAD's energies favour large dipoles more than r²SCAN's do, so it probably exaggerates differences between layers. The slab's free faces can set its gap. The melt's height is fixed by an assumed volume for each oxide, which the added thickness mostly repeats.", "note": "This is one small glass. Its step scatters from glass to glass by 0.6 to 1.2 V, depending on the layer, so only the mean of many is a prediction. A state's shares are as the DFT code divides it among the atoms, and another division would give other shares.", "zero_of_the_shifts": "The blank only adds HfO₂ to HfO₂, which should shift nothing, yet its vacuum step lies 0.26 ± 0.05 V from that of the stack with no layer, for an unknown cause. So the zero of these shifts is unsure by about that much, and those from the blank were mostly more negative than the measured ones.", "threshold_shift_of_all_cells_V": {"mean": -0.357, "standard_error": 0.072, "cells": 128, "mean_from_the_stack_with_no_layer": -0.092}, "r2SCAN": {"vacuum_step_hafnia_less_silica_eV": 0.047, "slab_gap_eV": 4.06, "highest_filled_state_shares": {"O": 0.94, "Si": 0.0, "Hf": 0.01, "Y": 0.04, "La": 0.0}, "lowest_empty_state_shares": {"O": 0.69, "Si": 0.29, "Hf": 0.01, "Y": 0.01, "La": 0.01}, "threshold_shift_V": -0.781, "largest_force_left_eV_per_angstrom": 0.093, "dopants": {"La": {"effective_coordination_number": 4.69, "oxygen_bond_angstrom": 2.385, "share_of_its_oxygens_on_Si": 0.2, "share_of_its_oxygens_on_Hf": 0.7}, "Y": {"effective_coordination_number": 5.28, "oxygen_bond_angstrom": 2.254, "share_of_its_oxygens_on_Si": 0.32, "share_of_its_oxygens_on_Hf": 0.55}}, "Si_O_Si_bridges": 44, "oxygens_on_one_Si": 8, "O_O_bonds": 0}, "structure_from_the_learned_potentials": {"cell_angstrom": [10.5, 10.5, 29.0], "elements": "O O Si O O O O O O O Si O O O Si Si O O Si Si O O Si Si O O Si O Si Si O Si Si Si Si Si O Si Si O Si O Si O O O O O Si O O O O O O Si O O O O O O O Si O O Si O O O O O O Hf Hf Hf O O O Hf O O O O O Hf O O O Hf Hf Hf O O O Hf O O O O O Hf O O O O O O O Hf O O O O Hf O Hf O O Hf Hf O O O Hf O O O O O Hf O Hf Hf Hf Hf O Hf O O O Hf O Hf Y O O O O Y O La O O O Y O O Y La O Y O Y", "tags": "10100010110100101111011010000011100011111111101011110000100000100001011122112221211122111112122221211212212122121111121221112222222111121112222111111111111111111111", "positions_angstrom": [[8.356, 8.58, 9.918], [10.096, 2.97, 5.949], [1.407, 9.908, 11.294], [10.276, 7.886, 8.072], [8.275, 9.634, 7.428], [0.673, 5.413, 7.19], [8.164, 4.773, 10.31], [6.567, 9.819, 5.284], [1.398, 6.464, 9.638], [0.212, 0.147, 12.109], [7.968, 6.648, 6.298], [8.132, 5.609, 14.221], [10.433, 0.871, 7.493], [6.603, 4.826, 8.29], [7.642, 7.109, 13.836], [10.237, 1.318, 5.938], [1.848, 3.607, 12.902], [8.948, 1.685, 13.135], [8.109, 1.46, 11.76], [1.999, 7.015, 11.055], [8.426, 7.992, 5.442], [4.06, 2.056, 11.039], [5.298, 2.915, 11.794], [3.906, 7.888, 7.848], [3.634, 7.197, 11.312], [9.047, 0.356, 5.314], [1.273, 0.52, 8.324], [5.052, 3.951, 6.468], [8.095, 9.594, 5.816], [8.754, 8.41, 8.38], [5.647, 4.104, 10.756], [4.984, 7.685, 10.542], [3.233, 2.589, 9.698], [2.573, 0.771, 5.784], [4.541, 2.48, 6.919], [5.128, 10.182, 5.949], [2.798, 10.327, 12.003], [10.218, 0.729, 13.566], [7.611, 8.844, 11.332], [8.156, 7.8, 12.427], [6.627, 5.056, 9.892], [8.35, 7.846, 15.134], [1.531, 4.291, 11.506], [2.627, 3.987, 10.3], [1.616, 5.834, 12.075], [2.347, 10.496, 7.22], [6.62, 2.015, 11.976], [4.578, 6.407, 7.699], [9.299, 3.65, 9.964], [0.087, 3.992, 10.857], [6.066, 6.54, 10.221], [8.765, 2.186, 10.455], [7.896, 7.128, 7.867], [5.435, 1.147, 6.631], [3.135, 2.264, 6.123], [9.962, 4.317, 6.911], [5.919, 8.767, 11.358], [4.354, 2.448, 8.525], [2.32, 7.533, 7.609], [6.473, 6.124, 5.94], [8.878, 5.3, 6.188], [1.109, 0.936, 5.104], [4.329, 8.463, 9.288], [0.96, 6.769, 8.084], [9.624, 3.639, 8.358], [4.681, 8.892, 6.834], [5.628, 5.337, 7.091], [1.928, 1.834, 9.095], [3.78, 10.468, 5.025], [7.936, 10.376, 11.604], [1.908, 0.342, 16.582], [1.125, 10.069, 9.649], [5.75, 5.619, 21.965], [7.005, 2.117, 23.546], [9.395, 5.87, 15.886], [5.769, 2.182, 19.808], [8.473, 5.621, 22.151], [5.751, 2.118, 21.964], [5.713, 0.368, 23.921], [3.272, 7.108, 18.748], [5.711, 7.374, 23.92], [2.105, 2.567, 18.457], [9.78, 0.368, 20.307], [10.132, 6.18, 18.005], [0.458, 3.87, 23.912], [9.589, 7.369, 22.439], [1.821, 7.346, 20.198], [9.755, 7.392, 20.276], [7.74, 6.209, 17.162], [8.0, 9.792, 15.643], [8.642, 0.356, 18.476], [7.007, 9.116, 23.546], [3.345, 8.24, 14.872], [3.225, 2.12, 22.16], [5.754, 9.114, 21.962], [9.588, 3.869, 22.438], [0.459, 0.369, 23.913], [7.066, 3.72, 19.613], [8.475, 9.118, 22.152], [5.243, 4.149, 16.243], [7.522, 9.099, 17.638], [4.337, 7.372, 22.45], [2.031, 8.604, 18.072], [8.155, 7.368, 23.969], [2.9, 3.87, 23.972], [4.539, 7.426, 20.366], [5.712, 3.872, 23.921], [6.036, 7.33, 13.922], [8.152, 3.869, 23.964], [1.75, 9.118, 23.546], [7.012, 0.45, 19.61], [0.458, 7.369, 23.913], [4.626, 8.845, 18.221], [9.893, 9.192, 18.249], [6.075, 5.39, 19.932], [4.598, 3.852, 20.336], [0.656, 2.025, 19.798], [0.501, 5.613, 21.956], [2.667, 3.413, 15.936], [1.751, 5.617, 23.545], [7.007, 5.619, 23.546], [10.295, 3.872, 20.255], [4.597, 0.32, 20.28], [7.041, 7.308, 19.767], [9.588, 0.37, 22.44], [3.223, 9.122, 22.16], [2.899, 0.37, 23.975], [3.224, 5.621, 22.159], [0.498, 2.117, 21.958], [8.154, 0.368, 23.968], [4.339, 0.37, 22.451], [10.002, 1.832, 18.174], [8.581, 7.496, 18.485], [0.759, 9.054, 19.8], [5.803, 9.101, 19.773], [4.34, 3.872, 22.449], [7.888, 1.036, 16.673], [3.573, 4.019, 17.638], [0.029, 4.272, 15.662], [0.5, 9.115, 21.958], [8.471, 2.118, 22.152], [1.752, 2.119, 23.544], [2.897, 7.37, 23.973], [0.566, 5.692, 19.765], [1.573, 8.802, 15.902], [4.182, 0.73, 14.599], [9.781, 10.129, 14.678], [3.163, 5.996, 16.632], [4.786, 2.13, 18.014], [0.863, 2.242, 16.424], [6.546, 10.165, 14.507], [5.512, 6.359, 16.105], [1.209, 8.317, 11.506], [0.912, 1.53, 14.251], [0.492, 6.902, 15.31], [1.892, 5.214, 14.877], [2.324, 5.216, 18.927], [4.907, 5.701, 18.389], [3.261, 0.324, 18.252], [5.787, 2.104, 15.41], [4.752, 3.176, 13.267], [2.888, 1.733, 13.267], [1.801, 0.263, 19.862], [4.672, 9.271, 13.649]]}, "structure_after_r2SCAN": {"cell_angstrom": [10.5, 10.5, 29.0], "elements": "O O Si O O O O O O O Si O O O Si Si O O Si Si O O Si Si O O Si O Si Si O Si Si Si Si Si O Si Si O Si O Si O O O O O Si O O O O O O Si O O O O O O O Si O O Si O O O O O O Hf Hf Hf O O O Hf O O O O O Hf O O O Hf Hf Hf O O O Hf O O O O O Hf O O O O O O O Hf O O O O Hf O Hf O O Hf Hf O O O Hf O O O O O Hf O Hf Hf Hf Hf O Hf O O O Hf O Hf Y O O O O Y O La O O O Y O O Y La O Y O Y", "tags": "10100010110100101111011010000011100011111111101011110000100000100001011122112221211122111112122221211212212122121111121221112222222111121112222111111111111111111111", "positions_angstrom": [[8.327, 8.567, 9.892], [10.096, 2.97, 5.949], [1.332, 9.86, 11.226], [10.276, 7.886, 8.072], [8.275, 9.634, 7.428], [0.673, 5.413, 7.19], [8.126, 4.805, 10.303], [6.567, 9.819, 5.284], [1.389, 6.437, 9.626], [0.013, 0.052, 11.855], [7.968, 6.648, 6.298], [7.926, 5.335, 13.797], [10.433, 0.871, 7.493], [6.603, 4.826, 8.29], [7.441, 6.859, 13.549], [10.237, 1.318, 5.938], [1.764, 3.457, 12.716], [8.798, 1.568, 13.072], [7.964, 1.446, 11.687], [1.958, 6.978, 11.055], [8.426, 7.992, 5.442], [3.986, 2.016, 10.999], [5.183, 2.895, 11.763], [3.906, 7.888, 7.848], [3.585, 7.199, 11.31], [9.047, 0.356, 5.314], [1.273, 0.52, 8.324], [5.052, 3.951, 6.468], [8.095, 9.594, 5.816], [8.754, 8.41, 8.38], [5.598, 4.064, 10.719], [4.933, 7.657, 10.526], [3.209, 2.575, 9.668], [2.573, 0.771, 5.784], [4.541, 2.48, 6.919], [5.128, 10.182, 5.949], [2.663, 10.323, 12.001], [10.052, 0.539, 13.341], [7.524, 8.834, 11.269], [8.065, 7.727, 12.298], [6.582, 5.036, 9.894], [8.09, 7.478, 14.947], [1.496, 4.238, 11.38], [2.611, 4.005, 10.189], [1.605, 5.752, 12.033], [2.347, 10.496, 7.22], [6.489, 1.979, 11.992], [4.578, 6.407, 7.699], [9.224, 3.658, 9.941], [0.035, 3.988, 10.782], [6.004, 6.513, 10.204], [8.624, 2.217, 10.414], [7.896, 7.128, 7.867], [5.435, 1.147, 6.631], [3.135, 2.264, 6.123], [9.962, 4.317, 6.911], [5.847, 8.769, 11.29], [4.354, 2.448, 8.525], [2.32, 7.533, 7.609], [6.473, 6.124, 5.94], [8.878, 5.3, 6.188], [1.109, 0.936, 5.104], [4.283, 8.458, 9.287], [0.96, 6.769, 8.084], [9.624, 3.639, 8.358], [4.681, 8.892, 6.834], [5.628, 5.337, 7.091], [1.896, 1.834, 9.078], [3.78, 10.468, 5.025], [7.807, 10.378, 11.462], [1.665, 0.053, 16.145], [1.158, 10.0, 9.578], [5.618, 5.199, 21.454], [6.873, 1.697, 23.036], [9.206, 5.479, 15.503], [5.627, 1.752, 19.327], [8.341, 5.201, 21.641], [5.619, 1.698, 21.454], [5.581, -0.052, 23.411], [3.107, 6.737, 18.25], [5.579, 6.954, 23.41], [2.013, 2.18, 18.035], [9.694, -0.087, 19.83], [9.964, 5.806, 17.527], [0.326, 3.45, 23.402], [9.458, 6.949, 21.929], [1.657, 6.944, 19.685], [9.602, 7.001, 19.768], [7.529, 5.732, 16.838], [7.876, 9.449, 15.334], [8.518, -0.018, 18.124], [6.875, 8.696, 23.036], [2.985, 8.042, 14.469], [3.094, 1.7, 21.65], [5.622, 8.694, 21.452], [9.456, 3.449, 21.928], [0.327, -0.051, 23.403], [6.931, 3.279, 19.09], [8.343, 8.698, 21.642], [5.143, 3.808, 15.938], [7.272, 8.755, 17.368], [4.205, 6.952, 21.94], [1.879, 8.268, 17.589], [8.023, 6.947, 23.459], [2.768, 3.449, 23.462], [4.372, 7.083, 19.854], [5.58, 3.452, 23.411], [5.834, 7.066, 13.575], [8.02, 3.449, 23.454], [1.618, 8.698, 23.036], [6.904, 0.09, 19.244], [0.326, 6.949, 23.403], [4.496, 8.389, 17.661], [9.728, 8.812, 17.694], [5.971, 4.955, 19.435], [4.457, 3.431, 19.81], [0.58, 1.617, 19.358], [0.369, 5.193, 21.446], [2.524, 3.073, 15.498], [1.619, 5.197, 23.034], [6.875, 5.199, 23.036], [10.172, 3.466, 19.763], [4.455, -0.109, 19.731], [6.891, 6.877, 19.337], [9.456, -0.05, 21.93], [3.091, 8.702, 21.65], [2.767, -0.05, 23.465], [3.092, 5.201, 21.648], [0.366, 1.697, 21.448], [8.022, -0.052, 23.457], [4.207, -0.05, 21.941], [9.849, 1.478, 17.805], [8.397, 7.104, 18.052], [0.62, 8.664, 19.284], [5.662, 8.688, 19.234], [4.208, 3.452, 21.939], [7.781, 0.701, 16.327], [3.48, 3.621, 17.237], [-0.153, 3.93, 15.27], [0.368, 8.694, 21.448], [8.339, 1.698, 21.642], [1.62, 1.699, 23.034], [2.766, 6.949, 23.463], [0.414, 5.287, 19.272], [1.204, 8.547, 15.489], [4.203, 0.504, 14.511], [9.649, 9.819, 14.347], [3.059, 5.685, 16.196], [4.669, 1.713, 17.518], [0.674, 1.995, 16.12], [6.484, 9.819, 14.162], [5.382, 6.035, 15.74], [1.148, 8.268, 11.484], [0.734, 1.343, 13.999], [0.233, 6.574, 14.907], [1.746, 5.003, 14.55], [2.136, 4.819, 18.399], [4.723, 5.311, 17.982], [3.13, -0.084, 17.696], [5.893, 1.847, 15.174], [4.621, 3.178, 13.215], [2.814, 1.688, 13.42], [1.687, -0.151, 19.345], [4.442, 9.096, 13.447]]}, "run_times": ["melt and quench of 2 cells with the learned potential PET-MAD, 64 runs (164 atoms): 2,254 to 5,238 s each on 4 vCPUs (AMD EPYC, Intel Xeon).", "r²SCAN relaxation, 128 runs (164 atoms): 128 to 759 s each on 16 vCPUs (AMD EPYC, Intel Xeon).", "HSE06 single point, 4 runs (164 atoms): 476 to 512 s each on 16 vCPUs (AMD EPYC)."]}